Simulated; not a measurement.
{"material": "amorphous SiO₂/largely crystalline HfO₂ with an oxide layer of 50% La and 50% Ta", "family": "dipole layers between amorphous silica and largely crystalline hafnia", "design": {"dopant": "La", "codopant": "Ta", "share": 50}, "added_cations_1e14_per_cm2": {"La": 3.63, "Ta": 3.63}, "method": "Learned potentials made this structure. NEP89 quenched the two films, and PET-MAD relaxed them, and then, with every mass set to 25 u, melted the middle of the stack at 5000 K, held it at 3200 K for 4.5 ps, cooled it to 1400 K in 9 ps and then to 100 K, and relaxed it. r²SCAN at 500 eV (PAW, Γ point, dipole correction) then relaxed it for up to 12 steps, towards 0.12 eV/Å. Atoms tagged 0 stayed where the potentials put them, and those tagged 2 moved as one body. The undoped stacks' and crystalline oxides' values were calculated beforehand in the DFT code, with the same PAW files. A threshold shift is the vacuum step of a blank, which is the same stack with a layer of HfO₂, less this stack's.", "check_against_measurements": "This method missed its check: for six elements, differences between mean shifts were 0.32 V off, where 0.25 was allowed and predicting no change gives 0.44. That supports a large change's direction, and not its size. The other quantities are unchecked.", "limits": "There is no silicon channel, gate metal or fixed charge, and the layer was put at the interface by hand. The potentials have no explicit long-range electrostatics. PET-MAD's energies favour large dipoles more than r²SCAN's do, so it probably exaggerates differences between layers. The slab's free faces can set its gap. The melt's height is fixed by an assumed volume for each oxide, which the added thickness mostly repeats.", "note": "This is one small glass. Its step scatters from glass to glass by 0.6 to 1.2 V, depending on the layer, so only the mean of many is a prediction. A state's shares are as the DFT code divides it among the atoms, and another division would give other shares.", "zero_of_the_shifts": "The blank only adds HfO₂ to HfO₂, which should shift nothing, yet its vacuum step lies 0.26 ± 0.05 V from that of the stack with no layer, for an unknown cause. So the zero of these shifts is unsure by about that much, and those from the blank were mostly more negative than the measured ones.", "threshold_shift_of_all_cells_V": {"mean": -0.384, "standard_error": 0.066, "cells": 128, "mean_from_the_stack_with_no_layer": -0.119}, "r2SCAN": {"vacuum_step_hafnia_less_silica_eV": -1.432, "slab_gap_eV": 4.102, "highest_filled_state_shares": {"Si": 0.0, "O": 0.95, "Hf": 0.04, "Ta": 0.0, "La": 0.0}, "lowest_empty_state_shares": {"Si": 0.0, "O": 0.36, "Hf": 0.21, "Ta": 0.42, "La": 0.02}, "threshold_shift_V": -0.262, "largest_force_left_eV_per_angstrom": 0.856, "dopants": {"La": {"effective_coordination_number": 5.92, "oxygen_bond_angstrom": 2.448, "share_of_its_oxygens_on_Si": 0.38, "share_of_its_oxygens_on_Hf": 0.52}, "Ta": {"effective_coordination_number": 4.96, "oxygen_bond_angstrom": 1.92, "share_of_its_oxygens_on_Si": 0.25, "share_of_its_oxygens_on_Hf": 0.55}}, "Si_O_Si_bridges": 42, "oxygens_on_one_Si": 12, "O_O_bonds": 0}, "structure_from_the_learned_potentials": {"cell_angstrom": [10.5, 10.5, 29.0], "elements": "Si O O O O O Si O O O O O Si Si O Si O O O Si O O O Si O Si Si Si O O Si Si O Si Si Si O O O Si Si O Si O O Si O O O O O Si O Si O O O O Si O Si O Si O O O O O O O O O O O O O O O Hf Hf O O O O O Hf Hf Hf Hf O O O O O O O Hf O Hf Hf O Hf O Hf Hf O O O O O Hf O O O O O O Hf O O O Hf O O Hf Hf O Hf O O Hf O Hf Hf O Hf O O O O O O Hf Hf O O Ta O O O La O Ta O O O O La O O Ta La O O La Ta O O", "tags": "110111110011111110000100100001110110001000001000001010101010001011100111111222121221212111212211212222212221112112122112121111122212212211122211111111111111111111111111", "positions_angstrom": [[5.6, 1.433, 13.245], [2.207, 5.672, 16.196], [5.498, 1.942, 7.587], [4.832, 9.185, 11.324], [6.866, 1.951, 12.364], [3.469, 8.09, 9.46], [2.473, 6.852, 9.183], [1.321, 2.702, 15.796], [8.62, 5.064, 6.487], [3.021, 6.167, 7.793], [2.078, 2.429, 11.318], [5.946, 4.015, 13.535], [4.882, 8.017, 10.236], [4.292, 9.251, 12.838], [3.461, 5.393, 12.96], [9.94, 4.208, 12.638], [7.147, 4.272, 11.055], [2.45, 4.68, 5.584], [6.457, 4.384, 7.816], [3.416, 8.642, 6.048], [3.221, 0.674, 7.227], [8.168, 5.833, 9.124], [1.993, 8.897, 6.844], [6.089, 3.212, 6.764], [8.463, 4.002, 13.314], [8.752, 9.887, 7.109], [2.376, 6.126, 6.278], [6.188, 8.374, 7.599], [5.011, 3.895, 5.761], [4.191, 3.981, 10.835], [3.793, 5.479, 11.401], [3.664, 2.482, 11.037], [9.232, 0.253, 5.81], [8.231, 5.458, 10.701], [0.134, 3.298, 16.693], [0.744, 7.982, 7.37], [3.233, 3.182, 7.58], [9.786, 8.64, 7.282], [1.008, 7.491, 8.898], [7.53, 5.58, 7.603], [8.826, 3.444, 6.388], [0.48, 1.343, 7.427], [0.002, 1.269, 5.867], [3.533, 9.895, 5.018], [2.486, 5.881, 10.468], [3.462, 3.5, 5.98], [7.404, 2.807, 5.917], [4.726, 8.61, 6.981], [8.807, 0.345, 8.428], [3.287, 2.171, 5.073], [0.474, 4.989, 13.549], [3.953, 1.818, 8.129], [1.279, 7.856, 14.359], [2.821, 0.724, 5.62], [10.46, 2.658, 12.509], [9.991, 2.781, 5.46], [4.24, 1.958, 12.486], [9.069, 2.975, 7.93], [7.112, 3.577, 12.514], [6.768, 6.92, 7.181], [9.789, 1.638, 8.487], [0.836, 6.633, 6.44], [0.604, 1.695, 11.37], [7.237, 9.408, 6.935], [3.954, 1.587, 9.72], [10.361, 1.881, 9.957], [0.62, 0.194, 11.866], [3.229, 7.18, 5.367], [1.272, 0.677, 5.106], [9.69, 4.854, 11.148], [7.952, 6.646, 11.816], [6.086, 8.382, 9.215], [0.696, 6.539, 18.031], [9.148, 5.572, 20.373], [8.785, 3.812, 18.589], [10.199, 5.519, 23.933], [2.142, 5.525, 23.972], [7.71, 3.777, 22.164], [2.502, 2.036, 18.712], [0.994, 0.27, 23.553], [3.833, 1.98, 20.316], [10.236, 3.769, 21.976], [2.143, 9.019, 23.973], [9.998, 4.735, 16.312], [4.944, 5.531, 23.914], [0.111, 0.171, 19.955], [3.574, 9.024, 22.438], [10.271, 3.825, 19.937], [0.519, 6.714, 15.962], [1.138, 8.908, 19.694], [4.945, 2.03, 23.916], [6.245, 5.511, 15.797], [10.236, 7.271, 21.976], [4.985, 7.276, 21.956], [9.082, 1.993, 20.311], [6.601, 0.207, 18.194], [8.827, 5.527, 22.46], [8.925, 7.536, 18.382], [8.826, 2.027, 22.46], [0.994, 7.272, 23.555], [7.712, 7.279, 22.165], [6.235, 0.279, 23.548], [4.944, 9.028, 23.912], [10.174, 10.396, 16.646], [0.996, 3.771, 23.555], [2.456, 0.271, 22.155], [4.984, 3.774, 21.96], [6.447, 9.043, 20.121], [3.501, 7.173, 18.324], [2.777, 9.787, 12.985], [6.236, 3.778, 23.547], [6.174, 5.488, 19.312], [3.634, 3.764, 18.426], [7.384, 5.529, 23.977], [6.316, 2.232, 19.726], [2.458, 3.774, 22.158], [10.199, 9.027, 23.932], [5.103, 7.32, 19.682], [1.149, 1.97, 20.163], [2.146, 2.02, 23.972], [1.24, 0.458, 18.046], [6.236, 7.279, 23.545], [9.141, 0.172, 18.563], [1.18, 5.405, 20.125], [5.104, 3.887, 19.86], [2.384, 5.467, 18.517], [8.352, 9.516, 16.605], [3.576, 2.023, 22.441], [7.387, 2.03, 23.982], [7.708, 0.28, 22.166], [5.186, 0.306, 19.785], [7.384, 9.03, 23.978], [3.574, 5.526, 22.44], [2.637, 9.16, 18.013], [2.456, 7.274, 22.153], [8.826, 9.03, 22.459], [6.358, 7.884, 17.94], [3.837, 5.581, 20.304], [3.905, 9.089, 20.064], [4.983, 0.277, 21.959], [10.204, 2.021, 23.929], [10.234, 0.267, 21.973], [10.38, 7.184, 19.829], [7.948, 2.008, 18.469], [3.889, 8.947, 16.435], [4.969, 6.534, 10.922], [7.796, 9.057, 18.694], [9.097, 9.003, 20.353], [4.069, 3.83, 15.634], [5.343, 10.354, 13.451], [4.118, 6.664, 15.357], [0.376, 0.091, 14.761], [0.925, 9.468, 13.426], [6.75, 3.089, 17.063], [9.674, 8.744, 12.906], [0.994, 3.575, 18.157], [7.062, 8.445, 14.22], [7.842, 5.638, 17.503], [0.898, 8.74, 16.818], [9.151, 6.82, 15.039], [5.844, 3.675, 15.483], [5.988, 9.805, 15.888], [5.861, 1.731, 14.828], [9.582, 2.008, 16.866], [2.27, 3.611, 13.996], [8.411, 7.534, 13.491], [3.783, 0.459, 18.262], [4.501, 7.94, 13.671]]}, "structure_after_r2SCAN": {"cell_angstrom": [10.5, 10.5, 29.0], "elements": "Si O O O O O Si O O O O O Si Si O Si O O O Si O O O Si O Si Si Si O O Si Si O Si Si Si O O O Si Si O Si O O Si O O O O O Si O Si O O O O Si O Si O Si O O O O O O O O O O O O O O O Hf Hf O O O O O Hf Hf Hf Hf O O O O O O O Hf O Hf Hf O Hf O Hf Hf O O O O O Hf O O O O O O Hf O O O Hf O O Hf Hf O Hf O O Hf O Hf Hf O Hf O O O O O O Hf Hf O O Ta O O O La O Ta O O O O La O O Ta La O O La Ta O O", "tags": "110111110011111110000100100001110110001000001000001010101010001011100111111222121221212111212211212222212221112112122112121111122212212211122211111111111111111111111111", "positions_angstrom": [[5.465, 1.649, 13.19], [1.96, 5.78, 16.163], [5.498, 1.942, 7.587], [5.036, 9.208, 11.304], [6.691, 2.156, 12.257], [3.527, 8.133, 9.458], [2.506, 6.907, 9.169], [1.054, 2.874, 15.632], [8.62, 5.064, 6.487], [3.021, 6.167, 7.793], [2.008, 2.754, 11.115], [5.887, 4.267, 13.454], [4.948, 8.046, 10.219], [4.523, 9.269, 12.816], [3.403, 5.587, 12.929], [9.87, 4.332, 12.595], [7.109, 4.456, 10.991], [2.45, 4.68, 5.584], [6.457, 4.384, 7.816], [3.416, 8.642, 6.048], [3.221, 0.674, 7.227], [8.219, 5.894, 9.057], [1.993, 8.897, 6.844], [6.089, 3.212, 6.764], [8.397, 4.078, 13.242], [8.752, 9.887, 7.109], [2.376, 6.126, 6.278], [6.188, 8.374, 7.599], [5.011, 3.895, 5.761], [4.25, 4.09, 10.839], [3.806, 5.577, 11.386], [3.607, 2.633, 10.98], [9.232, 0.253, 5.81], [8.216, 5.608, 10.64], [-0.144, 3.482, 16.519], [0.744, 7.982, 7.37], [3.233, 3.182, 7.58], [9.786, 8.64, 7.282], [1.04, 7.542, 8.903], [7.53, 5.58, 7.603], [8.826, 3.444, 6.388], [0.48, 1.343, 7.427], [0.002, 1.269, 5.867], [3.533, 9.895, 5.018], [2.509, 5.95, 10.454], [3.462, 3.5, 5.98], [7.404, 2.807, 5.917], [4.726, 8.61, 6.981], [8.807, 0.345, 8.428], [3.287, 2.171, 5.073], [0.366, 5.149, 13.516], [3.953, 1.818, 8.129], [1.356, 7.9, 14.398], [2.821, 0.724, 5.62], [10.45, 2.794, 12.468], [9.991, 2.781, 5.46], [4.052, 2.094, 12.47], [9.069, 2.975, 7.93], [7.026, 3.759, 12.438], [6.768, 6.92, 7.181], [9.789, 1.638, 8.487], [0.836, 6.633, 6.44], [0.643, 1.852, 11.343], [7.237, 9.408, 6.935], [3.946, 1.655, 9.732], [10.304, 1.865, 9.979], [0.95, 0.419, 11.925], [3.229, 7.18, 5.367], [1.272, 0.677, 5.106], [9.654, 4.998, 11.12], [7.908, 6.881, 11.623], [6.147, 8.401, 9.204], [0.424, 6.688, 17.898], [8.919, 5.79, 20.19], [8.588, 4.004, 18.42], [9.987, 5.738, 23.755], [1.93, 5.744, 23.795], [7.498, 3.996, 21.987], [2.276, 2.243, 18.53], [0.782, 0.488, 23.375], [3.616, 2.203, 20.14], [10.024, 3.987, 21.798], [1.931, 9.237, 23.795], [9.718, 4.926, 16.144], [4.732, 5.75, 23.736], [-0.108, 0.39, 19.772], [3.362, 9.242, 22.26], [10.059, 4.047, 19.762], [0.284, 6.846, 15.849], [0.902, 9.122, 19.535], [4.733, 2.249, 23.738], [5.903, 5.792, 15.743], [10.024, 7.49, 21.799], [4.773, 7.494, 21.778], [8.872, 2.186, 20.128], [6.402, 0.42, 18.028], [8.615, 5.745, 22.283], [8.704, 7.756, 18.221], [8.614, 2.245, 22.282], [0.782, 7.49, 23.377], [7.5, 7.497, 21.987], [6.023, 0.498, 23.37], [4.732, 9.247, 23.734], [9.992, 10.548, 16.449], [0.784, 3.989, 23.377], [2.244, 0.49, 21.977], [4.772, 3.993, 21.782], [6.228, 9.274, 19.98], [3.269, 7.377, 18.143], [2.942, 9.486, 12.926], [6.024, 3.996, 23.37], [5.945, 5.704, 19.17], [3.4, 3.967, 18.26], [7.172, 5.747, 23.799], [6.095, 2.44, 19.56], [2.246, 3.993, 21.98], [9.987, 9.246, 23.754], [4.878, 7.536, 19.499], [0.942, 2.179, 19.995], [1.934, 2.239, 23.794], [1.02, 0.667, 17.857], [6.024, 7.497, 23.367], [8.934, 0.36, 18.381], [0.968, 5.598, 19.974], [4.877, 4.089, 19.686], [2.163, 5.669, 18.347], [8.163, 9.676, 16.443], [3.363, 2.242, 22.263], [7.174, 2.249, 23.805], [7.496, 0.499, 21.988], [4.976, 0.54, 19.601], [7.172, 9.248, 23.8], [3.362, 5.744, 22.262], [2.453, 9.381, 17.832], [2.244, 7.492, 21.975], [8.614, 9.248, 22.281], [6.135, 8.101, 17.795], [3.621, 5.795, 20.129], [3.687, 9.304, 19.853], [4.771, 0.495, 21.781], [9.992, 2.239, 23.751], [10.022, 0.486, 21.796], [10.162, 7.401, 19.663], [7.74, 2.209, 18.301], [3.662, 9.148, 16.243], [5.013, 6.587, 10.928], [7.588, 9.28, 18.566], [8.866, 9.227, 20.189], [3.849, 4.011, 15.479], [5.285, 10.571, 13.37], [3.725, 6.9, 15.155], [0.29, 0.047, 14.586], [1.054, 9.462, 13.311], [6.524, 3.373, 16.969], [10.093, 8.61, 12.458], [0.737, 3.75, 17.972], [7.52, 9.252, 13.64], [7.582, 5.852, 17.411], [0.66, 8.904, 16.719], [8.994, 7.159, 14.799], [5.639, 3.944, 15.385], [5.947, 9.877, 15.702], [5.705, 1.974, 14.756], [9.32, 2.186, 16.673], [2.122, 3.715, 13.898], [8.522, 7.893, 13.162], [3.569, 0.689, 18.091], [5.035, 8.152, 13.796]]}, "run_times": ["melt and quench of 2 cells with the learned potential PET-MAD, 64 runs (168 atoms): 2,310 to 6,753 s each on 4 vCPUs (AMD EPYC, Intel Xeon).", "r²SCAN relaxation, 128 runs (168 atoms): 128 to 709 s each on 16 vCPUs (AMD EPYC, Intel Xeon).", "HSE06 single point, 4 runs (168 atoms): 451 to 754 s each on 16 vCPUs (AMD EPYC)."]}